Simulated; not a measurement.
{"formula": "C18H38N4O7", "space_group": "C2", "property": "spin–orbit splittings at the band edges", "method": {"name": "r²SCAN with spin–orbit coupling", "program": "dft", "known_error": "In our tests on 11 semiconductors with no atom heavier than tellurium, r²SCAN's split-off energies were typically 5% under the measured ones (in Carrier and Wei, arXiv:cond-mat/0403409), while its gaps are usually too narrow, and its spin splittings have had only one test against measurement (Sakano et al., arXiv:1205.3005)."}, "notes": ["The bands, and so the gap, were made self-consistent with spin–orbit coupling, with no atom moved.", "Coordinates of k are in the reciprocal axes of the conventional cell.", "The remaining notes are on the crystal's structure and ground state.", "In a crystal of molecules, the gap in r²SCAN+rVV10 was typically 35 to 45% narrower than by G₀W₀ in our tests."], "structure": {"cell": {"a": 31.916, "b": 6.183, "c": 5.53, "beta": 92.79}, "sites": [["C", "4c", 0.0416, 0, 0.794], ["C", "4c", 0.0782, 0.1434, 0.7308], ["C", "4c", 0.0986, 0.0655, 0.5026], ["C", "4c", 0.1016, 0.6802, 0.1697], ["C", "4c", 0.1379, 0.7708, 0.3324], ["C", "4c", 0.1665, 0.5887, 0.4325], ["C", "4c", 0.1848, 0.4352, 0.2484], ["C", "4c", 0.2099, 0.2588, 0.3835], ["C", "4c", 0.2125, 0.5522, 0.0737], ["H", "4c", 0.022, 0.5682, 0.082], ["H", "4c", 0.0147, 0.0251, 0.6674], ["H", "4c", 0.0327, 0.0383, 0.9765], ["H", "4c", 0.0346, 0.3923, 0.7625], ["H", "4c", 0.0505, 0.8306, 0.7883], ["H", "4c", 0.0631, 0.4085, 0.5087], ["H", "4c", 0.0833, 0.481, 0.7888], ["H", "4c", 0.1012, 0.1444, 0.8839], ["H", "4c", 0.1232, 0.8149, 0.6999], ["H", "4c", 0.1489, 0.4939, 0.5608], ["H", "4c", 0.1556, 0.8798, 0.2197], ["H", "4c", 0.1587, 0.3586, 0.1446], ["H", "4c", 0.1923, 0.6649, 0.5394], ["H", "4c", 0.1907, 0.1715, 0.5103], ["H", "4c", 0.1958, 0.6815, 0.9759], ["H", "4c", 0.2222, 0.1415, 0.2574], ["H", "4c", 0.2239, 0.4396, 0.9396], ["H", "4c", 0.2366, 0.3297, 0.4866], ["H", "4c", 0.2399, 0.6217, 0.1717], ["O", "2a", 0, 0.4785, 0], ["O", "4c", 0.0667, 0.6478, 0.2559], ["O", "4c", 0.0919, 0.1574, 0.3069], ["O", "4c", 0.1112, 0.641, 0.9541], ["N", "4c", 0.0636, 0.3692, 0.6904], ["N", "4c", 0.1231, 0.8912, 0.5359]], "relaxed_in": "r²SCAN+rVV10", "starting_structure": "a measured one from the Crystallography Open Database"}, "values": {"r²SCAN_gap_without_the_coupling_eV": 5.2, "r²SCAN_gap_with_the_coupling_eV": 5.19, "valence_top_at": "zone-boundary point k = (0.5, 0.5, 0)", "conduction_bottom_at": "near k = (0.33, 0, −0.42)", "valence_spin_splitting_meV": 0, "valence_spin_splitting_coefficient_α_eV_Å": "under 0.05", "conduction_spin_splitting_meV": 0}, "ground_state": {"method": "r²SCAN+rVV10", "program": "dft", "energy_above_hull_meV_per_atom": 85, "magnetic_order": "none"}, "notes_on_the_results": {"notes": ["Without the coupling, neither edge is a threefold level that lies clear of the other bands, so no split-off energy is given.", "Spins at the valence edge: the band's two branches lie within 1 meV of each other. Near the zone-boundary point k = (0.5, 0.5, 0) they have no splitting that is linear in k, or one with a coefficient under 0.05 eV Å.", "Spins at the conduction edge: the band's two branches lie within 1 meV of each other. The edge lies 0.118 Å⁻¹ from the zone-boundary point k = (0, 0, 0.5), where time reversal makes them meet, and 4.9 meV lower than the band there. That is more than the splitting, so the edge has been moved by something else, and no linear coefficient describes it.", "The remaining notes are on the crystal's structure and ground state.", "Its volume ends 7% smaller than in the measured structure from which it began. The calculation leaves out thermal and zero-point expansion."]}, "run_times": {"this_property": ["r²SCAN single point, 2 runs (67 atoms): 14 s (20 k-points) and 27 s (72 k-points) on 16 vCPUs (Intel Xeon).", "r²SCAN single point with band energies, 3 runs (67 atoms, 20 k-points): from 19 s (bands at 45 k-points) to 48 s (bands at 47 k-points) on 16 vCPUs, summing to 86 s.", "r²SCAN+SOC single point with band energies (67 atoms, 20 k-points, with a search for the band edges over many further k-points): 1.7 min on 16 vCPUs (Intel Xeon).", "Together these used 61 vCPU-minutes."]}}